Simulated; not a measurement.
{"formula": "Rb3LiMn2Cl8", "space_group": "P-3m1", "property": "band gap", "method": {"name": "HSE06, without phonons or spin–orbit coupling", "program": "dft"}, "notes": ["Whether the gap is direct is judged in the zone of the magnetic cell, which is twice as large as the crystal's primitive cell and folds its bands.", "Excitations within a partly filled d shell can absorb light far below this gap.", "The remaining notes are on the crystal's structure and ground state.", "r²SCAN+U+rVV10 can choose the wrong magnetic order, or give one to a crystal that really has none."], "values": {"band_gap_eV": 5.36, "gap_type": "indirect", "least_direct_gap_eV": 5.39, "sizes_of_the_largest_moments_within_atomic_spheres_μB": {"Mn": 4.28}}, "structure": {"cell": {"a": 7.065, "c": 9.139}, "sites": [["Rb", "1a", 0, 0, 0], ["Rb", "2d", "1/3", "2/3", 0.3841], ["Li", "1b", 0, 0, 0.5], ["Mn", "2d", "1/3", "2/3", 0.7936], ["Cl", "2d", "1/3", "2/3", 0.0454], ["Cl", "6i", 0.1609, 0.8391, 0.6766]], "relaxed_in": "r²SCAN+U+rVV10 (U = 1.7 eV on Mn)", "starting_structure": "a calculated one from the Alexandria database"}, "ground_state": {"method": "r²SCAN+U+rVV10", "program": "dft", "energy_above_hull_meV_per_atom": 61, "band_gap_eV": 4.6, "magnetic_order": "antiferromagnetic"}, "notes_on_the_results": {"on_the_method": {"known_error": "We have no test on such salts of divalent manganese, and in our tests on ten ionic halides without moments, to which it gave 4 to 6 eV, HSE06 was 1.1 to 2.6 eV narrower than the measured band gap."}}, "run_times": {"this_property": ["HSE06 single point with band energies (28 atoms, 8 k-points, bands at 4 k-points, spin-polarised): 37 s on 32 vCPUs (Intel Xeon)."]}}